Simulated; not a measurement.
{"material": "amorphous Sn₇₉Si₁₃Zn₈ oxide", "family": "amorphous oxide semiconductors", "design": {"base": "Sn", "second": "Zn", "second_percent": 8, "third": "Si", "third_percent": 13, "fourth": null, "fourth_percent": 0}, "nominal_atomic_percent": {"O": 65.75, "Si": 4.45, "Sn": 27.05, "Zn": 2.74}, "method": "One cell of this glass, which learned potentials quenched from the melt and DFT then relaxed. One cell's values scatter about the glass's. Springs kept the hot anions from pairing. So fast a quench leaves more disorder than a real glass has, and the composition may really crystallise or unmix. VASP then calculated the cells in r²SCAN+rVV10 at one k-point, without spin. A cell counts as relaxed if no force is over 0.15 eV/Å. A learned potential proposes how the ions follow a strain or a field, and directions in which it slides are pinned. That can leave one cell's modulus a fifth too high. The moduli are Voigt's averages, an upper bound. Neighbours are counted within 1.32 times the cation's usual distance to its three nearest anions, and their means are over the cations. The mean bond length averages each kind of bond's median. The formation energy is from the elements' crystals and molecules, whose runs had their own cutoff and k-meshes, with no correction. The electrons' responses are plain r²SCAN's. ε∞ is from our DFT code, by perturbation theory on a 3×3×3 mesh, with the cells as VASP had relaxed them. The ions' part of κ is VASP's, with Born charges from a finite field at one k-point. The spectrum is VASP's, of independent electrons on a 3×3×3 mesh, with the empty bands raised by HSE06's shift. Tauc's line is fitted where α is 30,000 to 200,000 per cm, and no gap is given where it ends well below the cells' lowest transitions. The index is at 633 nm, from our DFT code's ε∞, with that spectrum's dispersion.", "check_against_measurements": {"summary": "Against measurements on dense films and bulk glasses of oxides and oxynitrides, this method's mean error, and its root-mean-square error in a change, were: density 1% low and 5% (45 cases); Young's modulus 18% low and 21% (29 cases); index 1% high and 3% (34 cases); dielectric constant κ 3% low and 37% (76 cases); Tauc gap 13% low and 23% (31 cases, and 1 with no value). Over amorphous materials of all sorts, they were 1% high and 2% for 50 bond lengths, and 1% high and 13% for 53 coordination numbers. No formation energy or thermal conductivity was compared. Those cases had ε∞ from VASP's finite field at one k-point, so the index and κ with our DFT code's ε∞ haven't been compared with measurements.", "properties": {"density": {"bar": "met", "least_change_taken_as_resolved": "12%"}, "Young's modulus": {"bar": "missed, with an error in a change of 21% (23% among films), against a bar of 11% and 64% for predicting no change", "least_change_taken_as_resolved": "26%"}, "refractive index": {"bar": "missed, with an error in a change of 4.1% among films, against a bar of 3.5% and 19% for predicting no change", "least_change_taken_as_resolved": "7%"}, "dielectric constant κ": {"bar": "missed, with an error in a change of 37% (45% among films), against a bar of 15% and 90% for predicting no change", "least_change_taken_as_resolved": "57%"}, "mean bond length": {"bar": "missed, with an error in a change of 2.7% among films, against a bar of 2% and 22% for predicting no change", "least_change_taken_as_resolved": "4%"}, "mean coordination number": {"bar": "missed, with an error in a change of 13% (15% among films), against a bar of 10% and 69% for predicting no change", "least_change_taken_as_resolved": "17%"}}}, "atoms_in_the_cell": {"O": 66, "Si": 5, "Sn": 27, "Zn": 2}, "density_g_per_cm3": 5.779, "youngs_modulus_gpa": 109.872, "mean_coordination": 5.382, "mean_bond_length_angstrom": 2.013, "formation_energy_ev_per_atom": -1.872, "static_dielectric_constant": 12.785, "refractive_index": 2.017, "bulk_modulus_gpa": 97.203, "shear_modulus_gpa": 41.884, "electronic_dielectric_constant": 3.891, "hse06_gap_between_levels_at_gamma_ev": 2.449, "failures": [], "structure_from_the_learned_potential": {"cubic_cell_side_angstrom": 10.922, "positions_angstrom": {"O": [[10.624, 0.779, 8.045], [8.07, 7.34, 8.664], [0.904, 3.253, 1.309], [6.644, 3.427, 3.389], [6.949, 5.195, 10.128], [5.751, 5.409, 4.78], [8.849, 2.486, 7.897], [2.321, 0.493, 9.332], [2.663, 1.923, 5.992], [6.917, 1.197, 6.697], [1.239, 3.772, 4.528], [4.747, 10.908, 5.694], [10.418, 10.174, 2.244], [6.86, 4.489, 7.227], [9.185, 2.953, 2.391], [10.015, 7.204, 6.376], [2.42, 6.588, 7.684], [3.666, 2.552, 3.025], [3.233, 8.308, 9.429], [7.981, 0.593, 1.622], [3.15, 5.25, 3.216], [10.873, 5.835, 10.308], [3.527, 2.361, 10.799], [5.021, 2.994, 5.351], [2.251, 0.761, 1.518], [7.803, 10.613, 4.036], [6.167, 2.013, 9.297], [9.108, 4.903, 8.638], [10.681, 0.977, 0.043], [6.063, 8.692, 4.476], [8.757, 4.667, 5.388], [0.44, 8.495, 8.847], [4.988, 7.509, 7.567], [2.487, 10.833, 3.996], [1.805, 9.176, 0.495], [7.383, 7.198, 6.03], [1.331, 6.527, 1.385], [5.757, 8.023, 10.383], [1.196, 8.233, 3.383], [6.796, 9.531, 6.911], [4.135, 5.744, 9.41], [0.486, 4.647, 6.916], [4.746, 10.831, 0.039], [1.157, 3.2, 9.299], [1.356, 6.37, 5.238], [9.396, 10.001, 6.206], [10.425, 5.162, 3.273], [7.093, 9.136, 1.837], [9.602, 7.912, 0.296], [7.674, 10.284, 9.704], [8.841, 5.2, 1.03], [1.639, 9.404, 6.601], [8.418, 2.172, 4.888], [3.538, 9.187, 2.324], [3.69, 7.853, 4.646], [10.653, 2.218, 5.988], [8.221, 2.735, 10.7], [9.088, 7.932, 3.728], [5.09, 10.677, 8.261], [0.16, 1.635, 3.507], [4.015, 7.088, 1.14], [3.132, 4.516, 6.149], [4.143, 2.8, 7.924], [5.453, 0.125, 2.818], [5.743, 4.883, 1.582], [6.028, 2.159, 1.052]], "Si": [[3.766, 3.029, 6.407], [3.699, 7.028, 8.525], [7.047, 10.508, 2.632], [5.87, 10.9, 6.822], [1.593, 4.831, 5.745]], "Sn": [[0.649, 7.706, 10.726], [4.26, 1.323, 1.527], [7.468, 3.669, 1.516], [3.963, 8.944, 0.264], [5.3, 6.032, 0.015], [1.48, 1.961, 10.796], [8.1, 8.928, 5.123], [9.019, 0.977, 6.464], [2.037, 1.892, 4.13], [9.981, 1.18, 1.855], [5.393, 7.15, 5.587], [1.475, 9.964, 2.404], [4.217, 1.314, 9.189], [7.463, 3.548, 8.915], [0.006, 4.962, 1.348], [7.15, 0.945, 10.699], [8.575, 5.939, 6.969], [10.84, 2.948, 7.868], [4.333, 9.796, 4.148], [6.704, 8.817, 8.79], [10.049, 3.384, 4.323], [1.067, 10.351, 8.214], [4.798, 4.259, 3.42], [8.83, 6.258, 10.214], [2.768, 7.109, 2.854], [6.996, 3.497, 5.431], [0.939, 7.582, 6.908]], "Zn": [[8.976, 8.676, 1.955], [10.634, 6.923, 4.125]]}}, "structure_relaxed_by_dft": {"cubic_cell_side_angstrom": 10.92, "positions_angstrom": {"O": [[10.621, 0.763, 8.057], [8.083, 7.345, 8.655], [0.996, 3.31, 1.336], [6.671, 3.415, 3.418], [6.935, 5.208, 10.105], [5.743, 5.442, 4.77], [8.847, 2.483, 7.878], [2.315, 0.5, 9.344], [2.651, 1.933, 5.988], [6.916, 1.26, 6.653], [1.246, 3.778, 4.516], [4.754, 0.011, 5.679], [10.406, 10.144, 2.246], [6.845, 4.441, 7.208], [9.2, 2.944, 2.37], [10.008, 7.179, 6.349], [2.443, 6.634, 7.655], [3.681, 2.566, 3.031], [3.249, 8.351, 9.431], [7.964, 0.567, 1.611], [3.169, 5.249, 3.239], [10.873, 5.826, 10.3], [3.533, 2.374, 10.804], [5.017, 2.995, 5.35], [2.259, 0.767, 1.526], [7.803, 10.589, 4.021], [6.159, 2.008, 9.285], [9.109, 4.897, 8.621], [10.671, 1.027, 0.076], [6.043, 8.695, 4.48], [8.742, 4.588, 5.408], [0.436, 8.473, 8.854], [5.01, 7.546, 7.578], [2.488, 10.84, 4.0], [1.795, 9.173, 0.502], [7.36, 7.205, 6.053], [1.312, 6.527, 1.408], [5.767, 8.022, 10.391], [1.179, 8.238, 3.394], [6.836, 9.592, 6.905], [4.123, 5.769, 9.413], [0.498, 4.667, 6.91], [4.76, 10.842, 0.042], [1.135, 3.204, 9.31], [1.377, 6.377, 5.209], [9.428, 9.982, 6.17], [10.4, 5.163, 3.279], [7.051, 9.121, 1.821], [9.59, 7.903, 0.297], [7.667, 10.28, 9.678], [8.829, 5.188, 1.016], [1.627, 9.421, 6.603], [8.48, 2.094, 4.846], [3.541, 9.19, 2.329], [3.66, 7.873, 4.67], [10.695, 2.219, 5.991], [8.213, 2.734, 10.692], [9.048, 7.914, 3.728], [5.092, 10.697, 8.244], [0.17, 1.623, 3.503], [4.006, 7.081, 1.155], [3.141, 4.527, 6.144], [4.134, 2.794, 7.924], [5.441, 0.129, 2.823], [5.749, 4.875, 1.588], [6.037, 2.162, 1.056]], "Si": [[3.762, 3.034, 6.407], [3.707, 7.064, 8.527], [7.023, 10.495, 2.626], [5.876, 0.019, 6.809], [1.603, 4.84, 5.729]], "Sn": [[0.643, 7.696, 10.739], [4.264, 1.341, 1.531], [7.47, 3.657, 1.531], [3.98, 8.948, 0.283], [5.292, 6.029, 0.026], [1.483, 1.989, 10.824], [8.083, 8.921, 5.132], [9.084, 0.957, 6.463], [2.046, 1.902, 4.117], [9.946, 1.138, 1.885], [5.369, 7.152, 5.585], [1.473, 9.966, 2.41], [4.207, 1.313, 9.198], [7.454, 3.545, 8.912], [10.911, 4.957, 1.356], [7.138, 0.937, 10.687], [8.554, 5.911, 6.937], [10.836, 2.974, 7.862], [4.32, 9.802, 4.152], [6.697, 8.803, 8.767], [10.06, 3.379, 4.314], [1.066, 10.332, 8.247], [4.827, 4.267, 3.444], [8.831, 6.248, 10.195], [2.748, 7.098, 2.882], [7.016, 3.334, 5.468], [0.937, 7.588, 6.875]], "Zn": [[8.944, 8.647, 1.956], [10.609, 6.927, 4.122]]}}, "run_times": ["melt and quench on the learned potential PET-MAD-S 1.6, 6 runs (99 to 102 atoms): 2,406 to 7,042 s each on 16 vCPUs (AMD EPYC).", "r²SCAN response to a field in our DFT code, 4 runs (99 to 102 atoms): 26 to 31 s each on one H100."]}